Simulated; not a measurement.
{"formula": "Mg2Mo3O8", "space_group": "P6_3mc", "property": "point defect", "of": {"defect": "F on O's site", "site": ["O", "2a", 0, 0, 0.0836]}, "method": {"name": "r²SCAN supercell at one k-point, searched from several starting structures in PBEsol, corrected for its size, and set against HSE06's band edges", "program": "VASP 6.6.1, with our DFT code for the band edges and the permittivity, and pydefect 0.10.1 for the correction"}, "notes": ["Only the nearest neighbours are listed, so longer bonds may be left out.", "The remaining notes are on the crystal's structure and ground state.", "A real form can lie above another if it is made at high pressure or temperature. DFT can also misrank two forms, as r²SCAN puts rutile above anatase, and hcp Co above bcc."], "caution": "Some of these results are doubtful; see the notes after them.", "values": {"host_band_gap_eV": 1.9, "stable_charges": [1, 0], "further_charges_may_be_stable": true, "transition_levels": [{"charges": "+1/0", "above_valence_band_eV": null, "below_conduction_band_eV": null}], "formation_energy_with_fermi_level_at_valence_band_top_eV": {"+1": -0.46, "0": null}, "formation_energy_with_fermi_level_in_mid_gap_eV": 0.49, "growth_for_these_energies": {"favours_the_defect": "most", "chemical_potentials_from_elements_at_0_K_eV": {"F": -4.24, "O": -2.92}, "in_equilibrium_with": ["solid MgO from the Materials Project", "solid MoO₂ from the Materials Project", "solid MgF₂ from the Materials Project", "solid Mg₃Mo₃O₈ from our own calculations"]}}, "structure": {"cell": {"a": 5.752, "c": 10.338}, "sites": [["Mg", "2b", "1/3", "2/3", 0], ["Mg", "2b", "1/3", "2/3", 0.3947], ["Mo", "6c", 0.1826, 0.8174, 0.6799], ["O", "2a", 0, 0, 0.0836], ["O", "2b", "1/3", "2/3", 0.8172], ["O", "6c", 0.1688, 0.8312, 0.2729], ["O", "6c", 0.4836, 0.5164, 0.5492]], "relaxed_in": "r²SCAN", "starting_structure": "a calculated one from the Materials Project"}, "ground_state": {"method": "r²SCAN", "program": "our DFT code", "energy_above_hull_meV_per_atom": 59, "magnetic_order": "none"}, "notes_on_the_results": {"notes": ["Charges from +1 to −1 were calculated, in a supercell of 78 atoms whose images lie 10.0 Å apart. There, at one mean-value k-point, away from Γ, VASP relaxed nine defect structures with PBEsol, and then, with r²SCAN, the best at each charge that the defect held. A relaxation stops, often at its first step in the second functional, once it is predicted to gain under 4 meV more in the first or 8 meV in the second, and that gain is counted. One that runs out of steps may have up to 50 meV left. The size correction (after Kumagai and Oba) uses a static permittivity of 7 to 21 by axis. Of three sites it is on the one that is lowest at a charge of +1, by 0.50 and 1.14 eV in PBEsol. Its other charges were started only there, and on another site its levels may differ. Of the four sites that O has, only three were calculated.", "Aligned by the mean electrostatic potential, HSE06's valence-band top lies 0.53 eV below r²SCAN's, and its conduction-band bottom 0.33 eV above r²SCAN's, whose gap is 1.05 eV with the supercell's settings. Unless it is said below, a deep level stays put while those edges move, so its depth changes by that edge's shift.", "The level (+1/0) isn't settled: at a charge of 0, the search for a trapped electron found only one that has at most a quarter of its orbital on any one atom, and whose depth this method can't give. Such a carrier can still be a small polaron that one atom shares with its neighbours. By r²SCAN or r²SCAN+rVV10, with the self-interaction taken out, most that we examined had over two thirds of their orbital on seven atoms. It isn't known whether the defect can turn negative.", "At a charge of +1, it has 3 Mo at 2.20 Å and 3 O at 2.67 Å, where O had 3 Mo at 2.07 Å and 3 O at 2.58 Å.", "These energies put the crystal 2 meV per atom above its competing phases of other formulas, which is within the functional's error, so it is taken as level with them, which narrows the chemical potentials' range or fixes them.", "At a charge of −1 the extra electrons spread widely from each of the search's usual starting structures that settled in PBEsol, whose conduction band lies too low. So two distorted starting structures were relaxed again at a k-point where that band lies 0.08 eV higher. None gave a settled structure with those electrons localised in the gap. A DX centre isn't ruled out.", "These further numbers aren't settled. At a charge of 0 the search for a trapped electron found one that is bound by 0.71 eV, but only 21% of it lies on its leading atom. The distortion that traps the electron costs 0.40 eV, so that its light would peak at 0.80 eV.", "These numbers aren't settled, and are only for information. With the Fermi level at the valence-band top, the formation energy came out at 1.31 eV or less at a charge of 0. A bound isn't a run's energy, but that of the next charge with a weakly bound carrier added.", "F₂ and O₂ are taken as no richer than at 1000 K and 1 bar, and all else is at 0 K. With the Fermi level less than 0.46 eV above the valence-band top its energy is below zero, so it would form until it had pushed the Fermi level back.", "The remaining notes are on the crystal's structure and ground state.", "The crystal lies 59 meV per atom above another structure of this formula, one from our own calculations in space group P6_3mc too but with its atoms arranged differently.", "At its size, the gap in r²SCAN is typically 20 to 40% too narrow, by our tests, and can be under half the real one."], "on_the_method": {"known_error": "Twenty donors' levels were 0.15 eV from measured ones on average, but the seven deeper than 0.1 eV were 0.4 off and the worst 1.4; formation energies were 0.5 eV off for Schottky and Frenkel pairs, nearly all in halides, and a like calculation of neutral oxygen vacancies was 0.8 eV off."}}, "run_times": {"this_property": ["Our DFT code, r²SCAN single point (26 atoms, 48 k-points): 7 s on 4 vCPUs (AMD EPYC).", "Our DFT code, HSE06 single point with band energies (26 atoms, 75 k-points, bands at 2 k-points): 2.0 min on 16 vCPUs (AMD EPYC).", "Our DFT code, r²SCAN single point with band energies (26 atoms, 75 k-points, bands at 4 k-points): 11 s on 4 vCPUs (AMD EPYC).", "Our DFT code, r²SCAN DFPT Γ-point phonons, permittivity and Born charges with their ground state (26 atoms, 108 k-points, further k-points of its own for the field's response): 1.9 min on 16 vCPUs (AMD EPYC).", "pydefect, finite-size charge corrections, 12 runs: 2 to 4 s each on 4 vCPUs (AMD EPYC), summing to 30 s.", "Its runs, timed or not, include those on the perfect crystal, and any on an element, but not those behind its hull of competing phases."]}}